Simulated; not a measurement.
{"formula": "AgZn2BO4", "space_group": "I-42m", "property": "Raman spectrum", "method": {"name": "harmonic modes at Γ, from force constants, Born charges and Raman tensors by perturbation theory in r²SCAN, with Placzek's formula for a powder's areas at 532 nm and 300 K, off resonance", "program": "The DFT code, with our own scripts for the modes, their symmetries and their areas", "known_error": "In our tests on 40 insulators, half of 110 measured Raman lines were met within 1.4%, and nine in ten within 7%; the line of largest area was the one that is measured strongest in 8 of 10 crystals (whose spectra we took from memory), and no efficiency was set against a measured one."}, "notes": ["Strongest means of largest area. Widths aren't calculated, and a narrow line may stand taller.", "Only a few kinds of bond are examined in naming a mode's motion, so it may also stretch others.", "The remaining notes are on the crystal's structure and ground state.", "r²SCAN puts Cu's and Ag's filled d levels too high, so such a compound's gap is typically 0.8 to 1.5 eV too narrow, and can close."], "caution": "Some of these results are doubtful; see the notes after them.", "values": {"lines_allowed_by_symmetry": 14, "strongest_line_cm-1": 814, "strongest_line_percent_of_area": 21, "strongest_line_efficiency_1e-9_per_cm_per_sr": 24, "total_efficiency_1e-9_per_cm_per_sr": 120, "lines": [{"frequency_cm-1": 83, "symmetry": "E", "area_percent_of_strongest": 7, "kinetic_energy_and_motion": "Ag 52%, Zn 33%"}, {"frequency_cm-1": 102, "symmetry": "B2", "area_percent_of_strongest": 4, "kinetic_energy_and_motion": "Ag 65%, Zn 23%"}, {"frequency_cm-1": 140, "symmetry": "B1", "area_percent_of_strongest": 3, "kinetic_energy_and_motion": "Zn 99%"}, {"frequency_cm-1": 208, "symmetry": "E", "area_percent_of_strongest": "<1", "kinetic_energy_and_motion": "Zn 96%"}, {"frequency_cm-1": 247, "symmetry": "B2", "area_percent_of_strongest": 3, "kinetic_energy_and_motion": "O 60%, Zn 34%; shifts BO₄ groups"}, {"frequency_cm-1": 288, "symmetry": "E", "area_percent_of_strongest": 7, "kinetic_energy_and_motion": "O 77%"}, {"frequency_cm-1": 371, "symmetry": "E", "area_percent_of_strongest": 4, "kinetic_energy_and_motion": "O 74%, Zn 22%; stretches Zn–O"}, {"frequency_cm-1": 476, "symmetry": "A1", "area_percent_of_strongest": 22, "kinetic_energy_and_motion": "O 100%; bends BO₄ groups"}, {"frequency_cm-1": 555, "symmetry": "B1", "area_percent_of_strongest": 31, "kinetic_energy_and_motion": "O 99%; bends BO₄ groups"}, {"frequency_cm-1": 620, "symmetry": "B2", "area_percent_of_strongest": 62, "kinetic_energy_and_motion": "O 93%; bends BO₄ groups"}, {"frequency_cm-1": 652, "symmetry": "E", "area_percent_of_strongest": 55, "kinetic_energy_and_motion": "O 96%; bends BO₄ groups"}, {"frequency_cm-1": 814, "symmetry": "A1", "area_percent_of_strongest": 100, "kinetic_energy_and_motion": "O 100%; stretches B–O symmetrically"}, {"frequency_cm-1": 851, "symmetry": "B2", "area_percent_of_strongest": 91, "kinetic_energy_and_motion": "B 83%, O 17%; stretches B–O antisymmetrically"}, {"frequency_cm-1": 869, "symmetry": "E", "area_percent_of_strongest": 92, "kinetic_energy_and_motion": "B 83%, O 17%; stretches B–O antisymmetrically"}], "optical_modes_by_where_symmetry_allows_them": {"Raman": "2A1 + 2B1", "Raman and infrared": "4B2 + 6E", "neither Raman nor infrared": "A2"}, "mean_electronic_permittivity": 4.31}, "structure": {"cell": {"a": 4.756, "c": 7.341}, "sites": [["Ag", "2a", 0, 0, 0], ["Zn", "4d", 0, 0.5, 0.25], ["B", "2b", 0, 0, 0.5], ["O", "8i", 0.1784, 0.1784, 0.3807]], "relaxed_in": "r²SCAN", "starting_structure": "a calculated one from the Alexandria database"}, "ground_state": {"method": "r²SCAN", "program": "dft", "energy_above_hull_meV_per_atom": 45, "magnetic_order": "none"}, "notes_on_the_results": {"notes": ["The line at 869 cm⁻¹ is 92% as strong as the strongest, so a small error could make them change places.", "In the vibration at 814 cm⁻¹, with the largest move of an atom taken as 0.1 Å, the first-order changes of length include +0.10 Å for B–O (1.49 Å long), −0.05 Å for Zn–O (1.99 Å long) and −0.05 Å for Ag–O (2.33 Å long).", "With a least direct gap of only 1.84 eV in r²SCAN, the Raman strengths are rough, and in our test a gap of 1.2 eV gave ZnO the wrong strongest line. They grow fast as a gap narrows, so any error in the gap shows in them, and a laser of 2.33 eV that is near the real gap, or above it, gives other strengths, by resonance.", "Polar modes are given at their transverse frequencies, with only the Raman area that is scattered within about 15 cm⁻¹ of those. Their longitudinal and oblique waves scatter at other frequencies, up to 972 cm⁻¹, and are left out of the lines, the total and the shares.", "A separate calculation of its harmonic spectrum, by frozen waves, found no imaginary mode at its own wavevectors."]}, "run_times": {"this_property": ["r²SCAN DFPT Γ-point phonons, permittivity and Born charges with their ground state (8 atoms, 200 k-points, further k-points of its own for the field's response): 80 s on 4 vCPUs (Intel Xeon Platinum 8259CL).", "r²SCAN DFPT Raman tensors and χ⁽²⁾ with their ground state (8 atoms, 5×5×5 k-mesh, 7×7×7 k-mesh for the density and further k-points of its own for the field's response): 48 s on 16 vCPUs (AMD EPYC).", "Together these used 18 vCPU-minutes."]}}